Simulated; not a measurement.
{"material": "amorphous Ga₀.₈Al₀.₂O₀.₉₁N₀.₃₉ on 4H-SiC", "family": "amorphous insulators on GaN and silicon carbide", "design": {"channel": "4H-SiC", "host": "Ga", "guest": "Al", "share": 0.2, "nitrogen": 0.3}, "what": "one cell of amorphous Ga₀.₈Al₀.₂O₀.₉₁N₀.₃₉", "formula": "Al11Ga45N22O51", "method": "Quenched from the melt with the learned potential PET-MAD, which also gave the vibrations, and relaxed with its cell in r²SCAN (our DFT code). The gap with vibrations is from one snapshot, so its difference from the gap at rest is noisy. A gap is at Γ. It passes over one filled level for every 20 anions, and up to as many empty ones that are spread over fewer than ten atoms. The optical permittivity is from r²SCAN in VASP.", "check_against_measurements": {"summary": "Barriers for holes were compared with 18 photoemission values from three groups, mostly of simple oxides on GaN. A change of insulator within one group's values was 0.63 eV off, against 1.03 eV for predicting no change, but among the metal oxides alone it was hardly better than predicting no change. Barriers for electrons failed the same check (1.6 eV off, no better than no change), and oxynitrides, the interface's own dipole and the other properties are unchecked.", "properties": {"barrier for holes": {"bar": "missed, with an error in a change of 0.63 eV, where 0.5 was allowed and predicting no change gives 1.03", "least_change_taken_as_resolved": "0.65 eV"}}, "failed": {"barrier for electrons": "an error in a change of 1.63 eV, against a bar of 0.50 and 1.60 for predicting no change"}}, "known_limit": "Against 12 measured cases on GaN and SiC, ten of this method's conduction edges were within about 0.8 eV, as often high as low. MgO's was about 3 eV too low, and that of an oxide of Al and Ti 1.5 eV too high. So a change in the barrier for electrons between insulators was no better than predicting none.", "caveats": ["By our own rule, a cell is partly crystallised if its cations' strongest Bragg peak is over half a perfect crystal's. Glassy ones have 0.15 to 0.4 of it, and some lie between.", "The hybrid's gaps of these glasses can miss those of real films by about 2 eV either way. Silica's is 9.9 eV against a measured 8.9 (Afanas'ev and Stesmans, 2000), and MgO's barriers on GaN are 2.3 eV for holes and 0.1 for electrons, against a measured 1.2 and 2.8 (Supardan and colleagues, 2019)."], "quench_ps": 14.7, "partly_crystallised": false, "density_g_cm3": 4.594, "optical_permittivity_zz": 3.832, "gap_ev": {"r2scan": 2.375, "hse06": 3.316, "dielectric_dependent_pbe0": 4.138, "dielectric_dependent_pbe0_with_vibrations": 3.988}, "cations": {"Al": {"anions_around": 4.0, "median_bond_angstrom": 1.773}, "Ga": {"anions_around": 4.2, "median_bond_angstrom": 1.912}}, "largest_force_left_ev_angstrom": 0.035, "structure_from_learned_potential": {"lattice_angstrom": [[11.791, 0.0, 0.0], [0.0, 11.791, 0.0], [0.0, 0.0, 11.791]], "sites_fractional": [["O", 0.1849, 0.7221, 0.6149], ["O", 0.4972, 0.1857, 0.3603], ["Al", 0.4624, 0.6395, 0.828], ["N", 0.674, 0.2739, 0.8874], ["O", 0.1462, 0.4778, 0.9541], ["Ga", 0.2909, 0.9211, 0.0285], ["O", 0.3799, 0.0976, 0.5459], ["O", 0.0472, 0.7816, 0.794], ["O", 0.0765, 0.8106, 0.3632], ["Ga", 0.0519, 0.7832, 0.9643], ["O", 0.7364, 0.5084, 0.2511], ["Ga", 0.8724, 0.0075, 0.3806], ["O", 0.4115, 0.2993, 0.9399], ["Ga", 0.9406, 0.6769, 0.7353], ["O", 0.7826, 0.4982, 0.9962], ["Al", 0.3836, 0.9518, 0.7833], ["O", 0.5247, 0.3238, 0.7218], ["Ga", 0.038, 0.0346, 0.6166], ["Ga", 0.5034, 0.5831, 0.0382], ["O", 0.3211, 0.4463, 0.3304], ["Ga", 0.6987, 0.4468, 0.403], ["Al", 0.2305, 0.3359, 0.2923], ["Al", 0.0666, 0.6864, 0.2893], ["Al", 0.1611, 0.8352, 0.7139], ["O", 0.0616, 0.1611, 0.5252], ["N", 0.9593, 0.395, 0.5012], ["Ga", 0.8792, 0.981, 0.8669], ["N", 0.27, 0.09, 0.9874], ["N", 0.8425, 0.2919, 0.1222], ["Ga", 0.1565, 0.8211, 0.4858], ["Ga", 0.3878, 0.3543, 0.0851], ["N", 0.418, 0.6184, 0.5353], ["O", 0.9847, 0.606, 0.3878], ["N", 0.7048, 0.0035, 0.3791], ["O", 0.7827, 0.7074, 0.1095], ["N", 0.5795, 0.7016, 0.7457], ["O", 0.851, 0.2244, 0.6523], ["O", 0.085, 0.3325, 0.3117], ["Ga", 0.0863, 0.4306, 0.6033], ["Ga", 0.3973, 0.7277, 0.422], ["Ga", 0.8292, 0.4444, 0.1362], ["Ga", 0.4849, 0.7938, 0.2131], ["O", 0.6156, 0.174, 0.5929], ["Ga", 0.0212, 0.9855, 0.1291], ["Ga", 0.6934, 0.8029, 0.8195], ["Ga", 0.9196, 0.2396, 0.5075], ["Ga", 0.1893, 0.1568, 0.1068], ["N", 0.758, 0.5458, 0.5086], ["O", 0.2559, 0.2924, 0.1506], ["O", 0.9687, 0.4951, 0.1838], ["N", 0.8857, 0.9502, 0.2201], ["O", 0.6146, 0.8869, 0.1625], ["N", 0.3614, 0.5112, 0.0772], ["Ga", 0.9224, 0.2211, 0.0101], ["Ga", 0.9929, 0.4543, 0.346], ["Ga", 0.6392, 0.1464, 0.4368], ["O", 0.5289, 0.8045, 0.3695], ["O", 0.891, 0.7418, 0.59], ["O", 0.2476, 0.208, 0.3669], ["O", 0.4159, 0.6916, 0.9586], ["Ga", 0.3111, 0.5642, 0.2192], ["N", 0.7474, 0.4305, 0.7288], ["Ga", 0.0474, 0.4378, 0.8385], ["N", 0.7953, 0.6754, 0.8193], ["Ga", 0.682, 0.1638, 0.0053], ["Ga", 0.0726, 0.5744, 0.081], ["Ga", 0.5387, 0.9317, 0.0218], ["N", 0.1278, 0.9162, 0.0221], ["Ga", 0.8052, 0.2225, 0.2545], ["Ga", 0.8276, 0.6506, 0.9724], ["N", 0.7014, 0.285, 0.3611], ["Al", 0.3723, 0.1985, 0.4403], ["O", 0.3237, 0.5956, 0.7853], ["O", 0.4049, 0.8978, 0.1309], ["N", 0.9393, 0.3223, 0.8863], ["O", 0.9799, 0.6332, 0.9645], ["N", 0.4186, 0.874, 0.6566], ["N", 0.5557, 0.5226, 0.8924], ["O", 0.398, 0.3136, 0.5316], ["Ga", 0.5389, 0.3645, 0.8728], ["O", 0.914, 0.8716, 0.9718], ["Ga", 0.0826, 0.1694, 0.3578], ["Ga", 0.2737, 0.5867, 0.9508], ["Ga", 0.8557, 0.4713, 0.6136], ["Ga", 0.6751, 0.5686, 0.7738], ["O", 0.5402, 0.0915, 0.0015], ["N", 0.991, 0.5271, 0.7072], ["O", 0.4151, 0.9162, 0.9213], ["O", 0.2241, 0.481, 0.5591], ["Al", 0.869, 0.7946, 0.1995], ["Ga", 0.6857, 0.2753, 0.7046], ["O", 0.9996, 0.7343, 0.1682], ["Al", 0.6661, 0.8506, 0.4025], ["O", 0.8237, 0.1013, 0.9547], ["O", 0.5632, 0.6572, 0.1639], ["Al", 0.8145, 0.8709, 0.6066], ["O", 0.9039, 0.9706, 0.5356], ["O", 0.5196, 0.3282, 0.1569], ["O", 0.306, 0.8538, 0.4364], ["Al", 0.7009, 0.6511, 0.2219], ["Ga", 0.7916, 0.3848, 0.8828], ["O", 0.1796, 0.6893, 0.0186], ["Ga", 0.4095, 0.4614, 0.4726], ["O", 0.0957, 0.3236, 0.7231], ["N", 0.1592, 0.9385, 0.5927], ["Ga", 0.532, 0.7745, 0.6176], ["O", 0.6744, 0.8333, 0.5522], ["O", 0.0449, 0.1289, 0.033], ["Ga", 0.4092, 0.1418, 0.9286], ["O", 0.6583, 0.8884, 0.9359], ["Ga", 0.4603, 0.2011, 0.649], ["Ga", 0.7186, 0.9892, 0.2112], ["Ga", 0.8452, 0.6636, 0.4505], ["O", 0.2332, 0.9279, 0.8064], ["Ga", 0.2854, 0.6034, 0.6307], ["N", 0.7714, 0.751, 0.3296], ["O", 0.4155, 0.1027, 0.7734], ["Ga", 0.9737, 0.2242, 0.761], ["Al", 0.5554, 0.3111, 0.2956], ["O", 0.793, 0.9134, 0.747], ["O", 0.1196, 0.079, 0.2295], ["O", 0.1568, 0.5815, 0.2284], ["Ga", 0.136, 0.0313, 0.8976], ["O", 0.54, 0.4388, 0.381], ["N", 0.0115, 0.0643, 0.7832], ["N", 0.9139, 0.1615, 0.3627], ["O", 0.3653, 0.6969, 0.2724], ["O", 0.697, 0.132, 0.1633], ["Ga", 0.3247, 0.954, 0.5578]]}, "structure_after_r2scan": {"lattice_angstrom": [[11.955, -0.073, 0.092], [-0.073, 11.914, -0.109], [0.092, -0.109, 11.571]], "sites_fractional": [["O", 0.19, 0.7221, 0.6176], ["O", 0.4954, 0.1829, 0.3568], ["Al", 0.4648, 0.6404, 0.8252], ["N", 0.6705, 0.2737, 0.887], ["O", 0.1435, 0.4786, 0.9517], ["Ga", 0.292, 0.9242, 0.0349], ["O", 0.3771, 0.0973, 0.543], ["O", 0.0451, 0.7855, 0.7945], ["O", 0.0801, 0.8073, 0.3649], ["Ga", 0.056, 0.7842, 0.9676], ["O", 0.7346, 0.5097, 0.251], ["Ga", 0.8693, 0.0099, 0.3804], ["O", 0.411, 0.3005, 0.9378], ["Ga", 0.9414, 0.6764, 0.7369], ["O", 0.7844, 0.4933, 0.9978], ["Al", 0.3828, 0.9565, 0.7855], ["O", 0.5251, 0.3239, 0.7191], ["Ga", 0.0445, 0.0332, 0.6113], ["Ga", 0.5013, 0.5846, 0.0384], ["O", 0.3184, 0.4446, 0.3269], ["Ga", 0.6945, 0.4462, 0.4042], ["Al", 0.2277, 0.3346, 0.2918], ["Al", 0.0633, 0.6857, 0.2878], ["Al", 0.16, 0.8371, 0.7134], ["O", 0.0594, 0.1613, 0.5236], ["N", 0.9537, 0.3928, 0.4995], ["Ga", 0.8881, 0.987, 0.8657], ["N", 0.2715, 0.0894, 0.991], ["N", 0.8531, 0.2941, 0.1303], ["Ga", 0.1654, 0.8153, 0.4836], ["Ga", 0.3834, 0.3573, 0.0849], ["N", 0.4122, 0.6054, 0.5349], ["O", 0.982, 0.6047, 0.3879], ["N", 0.703, 0.005, 0.3778], ["O", 0.7828, 0.708, 0.1093], ["N", 0.5849, 0.7052, 0.7468], ["O", 0.8488, 0.2204, 0.6553], ["O", 0.0842, 0.3328, 0.3122], ["Ga", 0.0791, 0.4301, 0.601], ["Ga", 0.4045, 0.7194, 0.43], ["Ga", 0.8312, 0.4434, 0.1393], ["Ga", 0.485, 0.7939, 0.2173], ["O", 0.6124, 0.171, 0.5925], ["Ga", 0.0113, 0.9814, 0.1175], ["Ga", 0.7016, 0.8015, 0.8289], ["Ga", 0.9174, 0.238, 0.5097], ["Ga", 0.1839, 0.1562, 0.1074], ["N", 0.7574, 0.5452, 0.5108], ["O", 0.25, 0.2942, 0.1455], ["O", 0.9695, 0.4982, 0.1818], ["N", 0.8815, 0.9493, 0.2198], ["O", 0.6114, 0.888, 0.164], ["N", 0.3598, 0.5122, 0.0747], ["Ga", 0.9227, 0.2217, 0.0108], ["Ga", 0.9922, 0.4534, 0.3446], ["Ga", 0.6355, 0.1459, 0.4334], ["O", 0.5334, 0.8009, 0.377], ["O", 0.8926, 0.7405, 0.5911], ["O", 0.2456, 0.2078, 0.3633], ["O", 0.4198, 0.6929, 0.96], ["Ga", 0.3083, 0.5646, 0.2209], ["N", 0.7462, 0.4282, 0.7285], ["Ga", 0.0434, 0.4363, 0.8376], ["N", 0.7964, 0.6735, 0.8224], ["Ga", 0.6795, 0.1585, 0.9977], ["Ga", 0.0749, 0.5728, 0.0759], ["Ga", 0.5344, 0.9327, 0.0244], ["N", 0.1331, 0.9158, 0.0228], ["Ga", 0.803, 0.2214, 0.2565], ["Ga", 0.8301, 0.6411, 0.9746], ["N", 0.6965, 0.2846, 0.3605], ["Al", 0.3687, 0.1962, 0.4363], ["O", 0.3265, 0.594, 0.786], ["O", 0.4044, 0.897, 0.1374], ["N", 0.9369, 0.3219, 0.8864], ["O", 0.9809, 0.6381, 0.9644], ["N", 0.4243, 0.8826, 0.6558], ["N", 0.556, 0.5241, 0.889], ["O", 0.3938, 0.3112, 0.5302], ["Ga", 0.5389, 0.3662, 0.8727], ["O", 0.9263, 0.8917, 0.9824], ["Ga", 0.077, 0.1713, 0.3556], ["Ga", 0.276, 0.5876, 0.949], ["Ga", 0.8538, 0.4709, 0.613], ["Ga", 0.6763, 0.5685, 0.7724], ["O", 0.5373, 0.0913, 0.0026], ["N", 0.9865, 0.5266, 0.7087], ["O", 0.4134, 0.9163, 0.9229], ["O", 0.2146, 0.4795, 0.5578], ["Al", 0.868, 0.7947, 0.2026], ["Ga", 0.6825, 0.2735, 0.7039], ["O", 0.9972, 0.7377, 0.1685], ["Al", 0.6686, 0.8529, 0.404], ["O", 0.8234, 0.1073, 0.9461], ["O", 0.5651, 0.6587, 0.1641], ["Al", 0.8243, 0.8708, 0.6088], ["O", 0.9093, 0.9689, 0.5335], ["O", 0.5127, 0.3278, 0.1552], ["O", 0.3141, 0.8454, 0.4373], ["Al", 0.6999, 0.6505, 0.2225], ["Ga", 0.7909, 0.3802, 0.8812], ["O", 0.18, 0.6887, 0.0152], ["Ga", 0.4066, 0.4567, 0.4703], ["O", 0.0901, 0.3241, 0.7194], ["N", 0.1635, 0.937, 0.5891], ["Ga", 0.5483, 0.8014, 0.6324], ["O", 0.6841, 0.8437, 0.5567], ["O", 0.0434, 0.1282, 0.0267], ["Ga", 0.4089, 0.145, 0.9331], ["O", 0.6563, 0.8981, 0.9349], ["Ga", 0.458, 0.2014, 0.6477], ["Ga", 0.7189, 0.9888, 0.2076], ["Ga", 0.844, 0.6615, 0.4509], ["O", 0.235, 0.9295, 0.804], ["Ga", 0.2821, 0.5988, 0.6302], ["N", 0.7714, 0.7504, 0.3328], ["O", 0.4145, 0.1051, 0.7749], ["Ga", 0.9733, 0.2216, 0.7602], ["Al", 0.5533, 0.308, 0.2936], ["O", 0.8042, 0.9079, 0.7536], ["O", 0.1109, 0.0797, 0.2272], ["O", 0.1562, 0.5851, 0.2264], ["Ga", 0.14, 0.0309, 0.8977], ["O", 0.5387, 0.4349, 0.3812], ["N", 0.0173, 0.065, 0.7803], ["N", 0.9097, 0.1619, 0.3631], ["O", 0.3714, 0.6924, 0.2759], ["O", 0.7022, 0.13, 0.1575], ["Ga", 0.3278, 0.9529, 0.5551]]}, "run_times": ["r²SCAN and HSE06 on the channel's crystal in our DFT code (8 atoms): 8 s on 16 vCPUs (Intel Xeon).", "melt, quench and vibrations of the glass with PET-MAD, 6 runs (129 atoms): 1,604 to 1,886 s each on 4 vCPUs (Intel Xeon).", "r²SCAN relaxation of the glass in our DFT code, 6 runs (129 atoms): 150 to 509 s each on 16 vCPUs (Intel Xeon).", "levels of the glass in our DFT code, once with HSE06 and twice with dielectric-dependent PBE0, 6 runs (129 atoms): 658 to 970 s each on 16 vCPUs (Intel Xeon).", "melt and quench of the insulator on the channel with PET-MAD, 10 runs (305 atoms): 667 to 1,533 s each on 16 vCPUs (AMD EPYC, Intel Xeon).", "r²SCAN relaxation of the stack in our DFT code, 10 runs (401 atoms): 176 to 958 s each on 16 vCPUs (Intel Xeon)."]}